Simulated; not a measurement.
{"formula": "CH6N5NaO3", "space_group": "C2/c", "property": "orbital make-up of the electronic states", "method": {"name": "r²SCAN+rVV10, with Löwdin's projections of the states", "program": "our DFT code", "known_error": "In our tests on 61 crystals, our DFT code and VASP agreed within 0.05 eV on a centre and 1 point on a share nine times in ten, but another choice of orbitals often changes a share by 10 to 60% of itself, and typically moves a centre by 0.1 eV, or by 0.3 for an early metal's d and 0.7 for a metal's p."}, "notes": ["Our DFT code projects the states on free atoms' orbitals, made orthogonal by Löwdin's method, and our own script averages over energy, so counts and shares are approximate.", "A shell's centre is the mean energy of the middle 80% of its filled states, over all its element's atoms, and its marks are the means around their 10% and 90% points. Its count includes its share of the bonds, so a formally empty shell has one too.", "What a shell has below the lowest energy that is counted, as in the 2s bands of N, O and F, is left out, so its count can be short.", "Energies are from the valence-band top, and states are counted down to −12 eV. A shell may have gaps between its marks, so its centre is a mean and needn't be a level. Weight in a distant band can pull a mark far out, and the centre too.", "The shares of the highest filled and the lowest empty state are means over any states that are degenerate with them. Those within 0.3 eV can differ, since a flatter band nearby can outweigh that state.", "The rest of the states lies in shells that aren't named, such as most elements' outer s, or in no orbital, as between the atoms. Most metals' empty p shells aren't projected on, so their neighbours' counts and shares take in part of that weight.", "The remaining notes are on the crystal's structure and ground state.", "The gap in r²SCAN+rVV10 is typically 20 to 30% too narrow, by our tests."], "values": {"filled_shells": {"C 2p": {"electrons_per_atom": 1.7, "centre_eV": -5.71, "lower_mark_eV": -9.3, "upper_mark_eV": -1.0}, "O 2p": {"electrons_per_atom": 4.9, "centre_eV": -3.94, "lower_mark_eV": -7.9, "upper_mark_eV": -1.3}, "N 2p": {"electrons_per_atom": 3.1, "centre_eV": -4.86, "lower_mark_eV": -9.5, "upper_mark_eV": -1.1}, "H 1s": {"electrons_per_atom": 0.4, "centre_eV": -7.48, "lower_mark_eV": -9.1, "upper_mark_eV": -4.8}}, "shares_within_0.3_eV_of_the_valence_band_top_percent": {"N 2p": 53, "O 2p": 35, "C 2p": 9, "H 1s": 1, "the rest": 3}, "shares_within_0.3_eV_of_the_conduction_band_bottom_percent": {"N 2p": 90, "O 2p": 4, "H 1s": 1, "the rest": 5}, "shares_of_the_highest_filled_state_percent": {"N 2p": 56, "O 2p": 34, "C 2p": 7, "the rest": 2}, "shares_of_the_lowest_empty_state_percent": {"N 2p": 88, "O 2p": 3, "H 1s": 2, "the rest": 6}}, "structure": {"cell": {"a": 8.427, "b": 22.648, "c": 6.99, "beta": 114.66}, "sites": [["Na", "4a", 0, 0, 0], ["Na", "4e", 0, 0.168, 0.25], ["C", "8f", 0.0312, 0.3047, 0.5253], ["O", "8f", 0.0011, 0.106, 0.5145], ["O", "8f", 0.2076, 0.0023, 0.8545], ["O", "8f", 0.2272, 0.1713, 0.8707], ["N", "8f", 0.014, 0.2448, 0.5201], ["N", "8f", 0.045, 0.3976, 0.0275], ["N", "8f", 0.1055, 0.342, 0.049], ["N", "8f", 0.1237, 0.3935, 0.5571], ["N", "8f", 0.1768, 0.3367, 0.5923], ["H", "8f", 0.0987, 0.1216, 0.9644], ["H", "8f", 0.1003, 0.1201, 0.6392], ["H", "8f", 0.1008, 0.2307, 0.9789], ["H", "8f", 0.1169, 0.2237, 0.6359], ["H", "8f", 0.2015, 0.4677, 0.1023], ["H", "8f", 0.2319, 0.4641, 0.6131]], "relaxed_in": "r²SCAN+rVV10", "starting_structure": "a calculated one from the Materials Cloud three-dimensional crystals database, as copied in the data set Massive Atomic Diversity"}, "ground_state": {"method": "r²SCAN+rVV10", "program": "our DFT code", "energy_above_hull_meV_per_atom": 246, "magnetic_order": "none"}, "run_times": {"this_property": ["Our DFT code, r²SCAN+rVV10 single point with density of states (64 atoms, 4×4×4 k-mesh, 9×9×9 k-mesh for the density of states): 2.8 min on 16 vCPUs (AMD EPYC)."]}}